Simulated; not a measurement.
{"series": "A molecule breaks one of a surface atom's bonds (the etchant: H₂O; the proton's relay: H₂O; the surface: Ge(110), with one H on each top Ge atom; the site: 1; the bond: to *Ge (a back bond); the atom's bonds to the solid: 3)", "what_changes": "the atom's end groups", "about": "These values are gathered from the members' own records, and the series may have further members that aren't given here. A pair of members is compared in the methods that have both. The methods disagree on it if two put it in opposite orders, each by more than any stated margin, and it's otherwise too close to tell if one is within that margin. Signs are counted likewise. A percentage is null where the mean size is within the margin. Agreement between methods doesn't show that they're right.", "quantities": [{"quantity": "the adsorption energy, in eV", "methods_and_checks": ["Plane-wave PAW DFT on slabs in VASP 6.6.1, with no zero-point terms. A learned potential proposed the structures, r²SCAN+rVV10 converged them, and any other method is a single point on those. Where 17 saddles from the same search were set against experiments, mostly for small molecules on silicon and metals, r²SCAN+rVV10's energy from the gas was off by 0.38 eV on average (70% of their mean size), and too low in 16. Against seven measured activation energies of eliminations from silanes, halodisilanes and germanes in the gas, r²SCAN+rVV10 with zero-point terms was off by 0.18 eV on average (8%), and missed our mark on the changes between like reactions (0.28 eV off, or about 100% of their mean size). On those molecules ωB97M-V (7%) and CCSD(T) (5%) met our marks. The highest step of one atom's removal didn't predict the measured activation energies of eight whole etches of Si and SiO₂, and missed our mark. Three of those, all by halogens or their atoms, had a stage for which no path to a stable product was found, and the other five were off by 0.8 eV on average (about 80%). These checks, and any counts of repeated searches, are from calculations in our DFT code, another code. The quickest 26 of 28 steps that were searched afresh in both codes had the same sort of outcome, though in one a search found only a part of the path. Their r²SCAN+rVV10 barriers and other energies differed by a mean 0.018 eV (under 2%), and by at most 0.05 eV but for two reaction energies (0.13 and 0.28 eV), whose searches probably found different products. The other 2 weren't compared. RPBE has no dispersion term, so can put a state that dispersion binds, as it does a large adsorbed molecule, far too high. The methods' agreement is therefore also counted without it. A value “on a cluster” is a hybrid's on the slab, corrected to the named method on a cluster that is cut from it, and so isn't independent of that hybrid's."], "members": [{"member": "(OH)", "note": "Its own record lists a doubt. On its path the second molecule reacts by itself, and relays no proton, and the first only takes its place afterwards.", "r²SCAN+rVV10": -0.89, "HSE06-D3(BJ)": -0.82, "rev-vdW-DF2": -0.82, "RPBE": -0.34, "ωB97M-V on a cluster": -0.8}, {"member": "H", "r²SCAN+rVV10": -0.54, "HSE06-D3(BJ)": -0.5, "rev-vdW-DF2": -0.5, "RPBE": -0.09, "ωB97M-V on a cluster": -0.49}], "agreement": {"margin": 0.03, "all methods but RPBE and ωB97M-V on a cluster": {"on_each_member's_sign": {"agree": 2, "disagree": 0}, "on_each_pair's_order": {"agree": 1, "disagree": 0}}, "all methods": {"on_each_member's_sign": {"agree": 2, "disagree": 0}, "on_each_pair's_order": {"agree": 1, "disagree": 0}}, "HSE06-D3(BJ) against r²SCAN+rVV10": {"on_each_member's_sign": {"agree": 2, "disagree": 0}, "on_each_pair's_order": {"agree": 1, "disagree": 0}, "mean_difference": 0.055, "mean_absolute_difference_as_percent_of_the_mean_size": 7.7, "mean_absolute_difference_in_changes_between_members_as_percent_of_their_mean_size": 8.6}, "rev-vdW-DF2 against r²SCAN+rVV10": {"on_each_member's_sign": {"agree": 2, "disagree": 0}, "on_each_pair's_order": {"agree": 1, "disagree": 0}, "mean_difference": 0.055, "mean_absolute_difference_as_percent_of_the_mean_size": 7.7, "mean_absolute_difference_in_changes_between_members_as_percent_of_their_mean_size": 8.6}, "RPBE against r²SCAN+rVV10": {"on_each_member's_sign": {"agree": 2, "disagree": 0}, "on_each_pair's_order": {"agree": 1, "disagree": 0}, "mean_difference": 0.5, "mean_absolute_difference_as_percent_of_the_mean_size": 69.9, "mean_absolute_difference_in_changes_between_members_as_percent_of_their_mean_size": 28.6}, "ωB97M-V on a cluster against r²SCAN+rVV10": {"on_each_member's_sign": {"agree": 2, "disagree": 0}, "on_each_pair's_order": {"agree": 1, "disagree": 0}, "mean_difference": 0.07, "mean_absolute_difference_as_percent_of_the_mean_size": 9.8, "mean_absolute_difference_in_changes_between_members_as_percent_of_their_mean_size": 11.4}}}, {"quantity": "the reaction energy, in eV", "methods_and_checks": ["Plane-wave PAW DFT on slabs in VASP 6.6.1, with no zero-point terms. A learned potential proposed the structures, r²SCAN+rVV10 converged them, and any other method is a single point on those. Where 17 saddles from the same search were set against experiments, mostly for small molecules on silicon and metals, r²SCAN+rVV10's energy from the gas was off by 0.38 eV on average (70% of their mean size), and too low in 16. Against seven measured activation energies of eliminations from silanes, halodisilanes and germanes in the gas, r²SCAN+rVV10 with zero-point terms was off by 0.18 eV on average (8%), and missed our mark on the changes between like reactions (0.28 eV off, or about 100% of their mean size). On those molecules ωB97M-V (7%) and CCSD(T) (5%) met our marks. The highest step of one atom's removal didn't predict the measured activation energies of eight whole etches of Si and SiO₂, and missed our mark. Three of those, all by halogens or their atoms, had a stage for which no path to a stable product was found, and the other five were off by 0.8 eV on average (about 80%). These checks, and any counts of repeated searches, are from calculations in our DFT code, another code. The quickest 26 of 28 steps that were searched afresh in both codes had the same sort of outcome, though in one a search found only a part of the path. Their r²SCAN+rVV10 barriers and other energies differed by a mean 0.018 eV (under 2%), and by at most 0.05 eV but for two reaction energies (0.13 and 0.28 eV), whose searches probably found different products. The other 2 weren't compared. RPBE has no dispersion term, so can put a state that dispersion binds, as it does a large adsorbed molecule, far too high. The methods' agreement is therefore also counted without it. A value “on a cluster” is a hybrid's on the slab, corrected to the named method on a cluster that is cut from it, and so isn't independent of that hybrid's."], "members": [{"member": "(OH)", "note": "Its own record lists a doubt. On its path the second molecule reacts by itself, and relays no proton, and the first only takes its place afterwards.", "r²SCAN+rVV10": 0.34, "HSE06-D3(BJ)": 0.49, "rev-vdW-DF2": 0.36, "RPBE": 0.58, "ωB97M-V on a cluster": 0.38}, {"member": "H", "note": "It's to the lowest product found. The path's own is +0.57 eV in r²SCAN+rVV10.", "r²SCAN+rVV10": 0.52, "HSE06-D3(BJ)": 0.67, "rev-vdW-DF2": 0.48, "RPBE": 0.69}], "agreement": {"margin": 0.03, "all methods but RPBE and ωB97M-V on a cluster": {"on_each_member's_sign": {"agree": 2, "disagree": 0}, "on_each_pair's_order": {"agree": 1, "disagree": 0}}, "all methods": {"on_each_member's_sign": {"agree": 2, "disagree": 0}, "on_each_pair's_order": {"agree": 1, "disagree": 0}}, "HSE06-D3(BJ) against r²SCAN+rVV10": {"on_each_member's_sign": {"agree": 2, "disagree": 0}, "on_each_pair's_order": {"agree": 1, "disagree": 0}, "mean_difference": 0.15, "mean_absolute_difference_as_percent_of_the_mean_size": 34.9, "mean_absolute_difference_in_changes_between_members_as_percent_of_their_mean_size": 0.0}, "rev-vdW-DF2 against r²SCAN+rVV10": {"on_each_member's_sign": {"agree": 2, "disagree": 0}, "on_each_pair's_order": {"agree": 1, "disagree": 0}, "mean_difference": -0.01, "mean_absolute_difference_as_percent_of_the_mean_size": 7.0, "mean_absolute_difference_in_changes_between_members_as_percent_of_their_mean_size": 33.3}, "RPBE against r²SCAN+rVV10": {"on_each_member's_sign": {"agree": 2, "disagree": 0}, "on_each_pair's_order": {"agree": 1, "disagree": 0}, "mean_difference": 0.205, "mean_absolute_difference_as_percent_of_the_mean_size": 47.7, "mean_absolute_difference_in_changes_between_members_as_percent_of_their_mean_size": 38.9}}}]}